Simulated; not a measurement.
{"formula": "Pd2Si", "space_group": "P-62m", "property": "relaxed structure and ground state", "method": {"name": "r²SCAN", "program": "dft", "in_general": "The crystal is relaxed with density functional theory in a plane-wave PAW code, using r²SCAN, a meta-GGA functional, with spin. DFT starts from a learned potential's guess (PET-MAD or PET-OMat) where that lies near the starting structure, and from the starting structure too where the guess goes far. A few collinear magnetic orders are tried wherever a moment survives, and the relaxation keeps the starting symmetry unless such an order lowers it. All this is at 0 K, for perfectly ordered crystals, without zero-point energy, spin–orbit coupling, a Hubbard U or long-range dispersion forces."}, "structure": {"cell": {"a": 6.464, "c": 3.509}, "sites": [["Pd", "3f", 0.3937, 0, 0], ["Pd", "3g", 0.7354, 0, 0.5], ["Si", "1a", 0, 0, 0], ["Si", "2d", "1/3", "2/3", 0.5]], "relaxed_in": "r²SCAN", "starting_structure": "a measured one from the Crystallography Open Database", "before_relaxation": {"space_group": "P-62m", "cell": {"a": 6.496, "c": 3.433}, "sites": [["Pd", "3f", 0.3938, 0, 0], ["Pd", "3g", 0.7364, 0, 0.5], ["Si", "1a", 0, 0, 0], ["Si", "2d", "1/3", "2/3", 0.5]]}}, "values": {"volume_Å3_per_atom": 14.11, "density_g_per_cm3": 9.45, "formation_energy_eV_per_atom": -0.683, "cohesive_energy_eV_per_atom": 4.97, "band_gap_eV": 0.0, "magnetic_order": "none"}, "measured": ["Measured at an unlisted temperature: a = 6.496 Å and c = 3.433 Å (Acta Chemica Scandinavica 20, 2381, 1966; COD 9017376). The relaxed volume is 1.2% larger. In the measured cell, the relaxed fractional coordinates put every atom within 0.01 Å of its measured place."], "notes_on_the_results": {"notes": ["Relaxed Pd₂Si: space group P-62m, 9 atoms in the primitive cell, 14.11 Å³ per atom, 9.45 g/cm³", "Neighbours: Pd1 has 5 Si (1 at 2.54 and 4 at 2.65 Å) and 6 Pd (2 at 2.82 and 4 at 2.85 Å). Pd2 has 4 Si (2 at 2.41 and 2 at 2.45 Å) and 8 Pd (2 at 2.82, 4 at 2.85 and 2 at 2.96 Å) [distorted cuboctahedron]. Si1 has 9 Pd (6 at 2.45 and 3 at 2.54 Å) [tricapped trigonal prism]. Si2 has 9 Pd (3 at 2.41 and 6 at 2.65 Å). The shortest Si–Si distance is 3.51 Å.", "Formation energy: −0.683 eV per atom, from fcc Pd (space group Fm-3m, ferromagnetic in r²SCAN, unlike the real metal; the moments lower it by about 10 meV per atom) and Si (space group Fd-3m).", "Magnetism: no moments. No lower state came from starting with parallel spins.", "Band gap (r²SCAN): none, so it is a metal. Its electrons could fill whole bands, but these overlap the next by at least 1.77 eV. The density of states at the Fermi level, averaged over about 0.1 eV, is 0.19 per eV per atom."]}, "run_times": {"this_calculation": ["r²SCAN single point, 5 runs (9 atoms): from 7 s (360 k-points, light settings) to 76 s (360 k-points, spin-polarised, light settings) on 4 vCPUs, summing to 3.0 min.", "r²SCAN relaxation (9 atoms, 396 k-points, 5 steps): 95 s on 4 vCPUs (Intel Xeon).", "r²SCAN single point with band energies (9 atoms, 396 k-points, bands at 158 k-points): 34 s on 4 vCPUs (AMD EPYC).", "Together these used 21 vCPU-minutes."]}}